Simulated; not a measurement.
{"formula": "Sn2SeS", "space_group": "R-3m", "property": "Bader charges", "method": {"name": "r²SCAN+rVV10, with Bader's analysis of the density", "program": "our DFT code", "known_error": "In our tests on over 100 crystals, our DFT code's and VASP's mean charges of an element differed by 0.01 e in the median, and by about 0.3 e at most, in perchlorates, where our DFT code's match a calculation with all the electrons."}, "notes": ["A Bader charge is not an oxidation state: in a salt it's usually smaller, and in an alloy it also counts how the atoms share the space.", "Our own script averages the atoms' charges, and gives any maximum of the density on a bond between two like atoms of a non-metal or metalloid to those atoms.", "Electrons between the atoms, as in an electride, count as an atom's unless the density has a maximum there.", "The values leave out spin–orbit coupling.", "The remaining notes are on the crystal's structure and ground state.", "The ground state's two gaps alone don't show whether spin–orbit coupling has inverted the bands."], "caution": "The crystal's structure or ground state is in some doubt; see the notes after the results.", "structure": {"cell": {"a": 4.163, "c": 20.379}, "sites": [["Sn", "6c", 0, 0, 0.2467], ["Se", "3a", 0, 0, 0], ["S", "3b", 0, 0, 0.5]], "relaxed_in": "r²SCAN+rVV10", "starting_structure": "a calculated one from the Alexandria database"}, "values": {"mean_charges_e": {"Sn": 0.98, "Se": -0.92, "S": -1.05}, "mean_basin_volumes_Å3": {"Sn": 22.8, "Se": 29.8, "S": 26.6}}, "ground_state": {"method": "r²SCAN+rVV10", "program": "our DFT code", "energy_above_hull_meV_per_atom": 72, "magnetic_order": "none"}, "notes_on_the_results": {"notes": ["The remaining notes are on the crystal's structure and ground state.", "Another structure of this formula, one from the Materials Project in space group Pmc2_1, lies 67 meV per atom below the crystal.", "The ground state's bands, in r²SCAN+rVV10, touch or overlap only slightly, and that functional can close a real gap."]}, "run_times": {"this_property": ["Our DFT code, r²SCAN+rVV10 single point with Bader charges (4 atoms, 392 k-points): 15 s on 4 vCPUs (Intel Xeon)."]}}